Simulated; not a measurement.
{"formula": "NaSb3F10", "space_group": "P6_3", "property": "Mössbauer parameters", "of": {"nucleus": "121Sb"}, "method": {"name": "r²SCAN", "program": "dft", "known_error": "In our tests its isomer shifts missed 16 measured ones by 0.5 mm/s on average, and its quadrupole couplings missed 83 measured ones of various elements, three of them Sb's, by 10% in the median."}, "notes": ["The parameters are for atoms at rest. Velocities are for the γ ray of 37.13 keV. The coupling is eQVzz, for the ground level's tabulated quadrupole moment Q of −543 mb (Stone, IAEA, INDC(NDS)-0833, 2021).", "The isomer shift is against InSb, from the density at the nucleus by a straight line that is fitted to the measured shifts of 16 sites. In our tests that line put InSb itself at +0.47 mm/s, and not at zero. How well it ranks similar crystals hasn't been tested.", "Spin–orbit coupling is left out, which can move the gradients at and beside Sb. In our tests it moved some heavy elements' by next to nothing, and Bi's in Bi₂Se₃ by over half.", "The remaining notes are on the crystal's structure and ground state.", "The gap of a halide in r²SCAN is typically 25 to 35% too narrow, by our tests."], "values": {"sites": {"Sb": {"isomer_shift_mm_per_s": -6.39, "quadrupole_coupling_mm_per_s": 15.84, "Vzz_1e21_V_per_m2": -36.1, "asymmetry": 0.02, "Vzz_axis": "at 44° to its shortest bond (to F)"}}}, "structure": {"cell": {"a": 8.226, "c": 7.634}, "sites": [["Na", "2b", "1/3", "2/3", 0], ["Sb", "6c", 0.1193, 0.3398, 0.4137], ["F", "2b", "1/3", "2/3", 0.4231], ["F", "6c", 0.0367, 0.5426, 0.8816], ["F", "6c", 0.1107, 0.8861, 0.8241], ["F", "6c", 0.1922, 0.3951, 0.1691]], "relaxed_in": "r²SCAN", "starting_structure": "a measured one from the Crystallography Open Database"}, "ground_state": {"method": "r²SCAN", "program": "dft", "energy_above_hull_meV_per_atom": 0, "magnetic_order": "none"}, "notes_on_the_results": {"notes": ["By Löwdin's projections, Sb's valence shell holds 1.78 s and 1.48 p electrons, of which the p orbital along the axis of Vzz holds 0.66 electrons, and the two across it 0.41 each on average. These counts move charge from anions to cations, so they compare only between sites with like neighbours, and to about 0.03 electron. In our tests such counts followed large changes of a gradient, but not always those of about 10%. In a few test crystals an s electron was worth about −19 mm/s of shift, and a p electron +1."]}, "run_times": {"this_property": ["r²SCAN single point with electric field gradients (28 atoms, 5×5×5 k-mesh): 10 s on 16 vCPUs (AMD EPYC).", "r²SCAN single point (28 atoms, 5×5×5 k-mesh): 17 s on 16 vCPUs (AMD EPYC).", "Together these used 7.2 vCPU-minutes."]}}